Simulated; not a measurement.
{"formula": "Na2LiBiMg2O6", "space_group": "C2/m", "property": "effective masses", "method": {"name": "r²SCAN without spin–orbit coupling or phonons, as the bare bands' conductivity masses, averaged over each edge's carriers at 300 K", "program": "The DFT code and BoltzTraP2 26.3.1", "known_error": "We have no test on bands as narrow as its holes', whose masses depend strongly on the functional, and whose real carriers often hop as small polarons, while in our tests the electrons' masses of 12 semiconductors were 8% off HSE06's."}, "notes": ["A carrier's mass is the harmonic mean over directions.", "The distance to the next band is the least at one k-point, among the states within 0.1 eV of the edge.", "Spin–orbit coupling on its heavy atoms can change the masses markedly.", "Coordinates of k are in the reciprocal axes of the conventional cell.", "The remaining notes are on the crystal's structure and ground state.", "The gap in r²SCAN is typically 20 to 30% too narrow, by our tests."], "structure": {"cell": {"a": 5.382, "b": 9.364, "c": 5.577, "beta": 109.24}, "sites": [["Na", "4g", 0, 0.3278, 0], ["Li", "2a", 0, 0, 0], ["Bi", "2d", 0, 0.5, 0.5], ["Mg", "4h", 0, 0.1648, 0.5], ["O", "4i", 0.2397, 0, 0.7154], ["O", "8j", 0.2431, 0.3375, 0.7155]], "relaxed_in": "r²SCAN", "starting_structure": "a calculated one from the Open Quantum Materials Database"}, "values": {"electron_mass_mₑ": 0.55, "electron_masses_by_direction_mₑ": {"normal to the bc plane": 0.48, "along b": 0.5, "along c": 0.73}, "electron_density_of_states_mass_mₑ": 0.54, "effective_density_of_conduction_states_at_300_K_per_cm3": 9.9e+18, "conduction_bottom_at": "Γ", "distance_to_the_next_conduction_band_eV": 4.39, "hole_mass_mₑ": 4.6, "hole_masses_by_direction_mₑ": {"at 13° from the normal to the ab plane": 2.6, "at 13° from a": 5.9, "along b": 11}, "hole_density_of_states_mass_mₑ": 9.1, "effective_density_of_valence_states_at_300_K_per_cm3": 6.9e+20, "valence_top_at": "zone-boundary point k = (0, 1, 0)", "distance_to_the_next_valence_band_eV": 0.03}, "ground_state": {"method": "r²SCAN", "program": "dft", "energy_above_hull_meV_per_atom": 13, "magnetic_order": "none"}, "run_times": {"this_property": ["r²SCAN single point with band energies, 5 runs (12 atoms, 80 k-points): from 9 s (bands at 320 k-points) to 18 s (bands at 266 k-points) on 16 vCPUs (Intel Xeon), summing to 61 s.", "BoltzTraP2, band interpolation and Boltzmann transport (12 atoms, 8 bands, 656 irreducible k-points): 9 s on 4 vCPUs (AMD EPYC).", "Together these used 17 vCPU-minutes."]}}